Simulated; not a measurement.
{"formula": "Na2Zn3SnAs4", "space_group": "Cm", "property": "electric field gradients and quadrupole couplings", "method": {"name": "r²SCAN", "program": "dft", "known_error": "In our tests on 74 crystals, 83 quadrupole couplings of various elements lay typically 10% from the measured ones, and within 25% four times in five, though small ones can be far off."}, "notes": ["The gradients are for atoms at rest. Vzz is the tensor's principal value of largest size. A coupling is the size of eQVzz/h, for the isotope's tabulated quadrupole moment Q (Stone, IAEA, INDC(NDS)-0833, 2021). A site's number counts its element's sites in the structure's order.", "Spin–orbit coupling is left out, which can move the gradients at and beside Sn. In our tests it moved some heavy elements' by next to nothing, and Bi's in Bi₂Se₃ by over half."], "caution": "Some of these results are doubtful; see the notes after them.", "values": {"sites": {"Na1": {"Vzz_1e21_V_per_m2": -0.28, "asymmetry": 0.0, "isotope": "23Na", "quadrupole_coupling_size_MHz": 0.699, "highest_NQR_line_MHz": 0.349}, "Na2": {"Vzz_1e21_V_per_m2": 0.33, "asymmetry": 0.56, "isotope": "23Na", "quadrupole_coupling_size_MHz": 0.818, "highest_NQR_line_MHz": 0.43}, "Zn1": {"Vzz_1e21_V_per_m2": 12.5, "asymmetry": 0.29, "isotope": "67Zn", "quadrupole_coupling_size_MHz": 36.8, "highest_NQR_line_MHz": 10.9}, "Zn2": {"Vzz_1e21_V_per_m2": 1.67, "asymmetry": 0.06, "isotope": "67Zn", "quadrupole_coupling_size_MHz": 4.91, "highest_NQR_line_MHz": 1.47}, "Zn3": {"Vzz_1e21_V_per_m2": 5.5, "asymmetry": 0.81, "isotope": "67Zn", "quadrupole_coupling_size_MHz": 16.2, "highest_NQR_line_MHz": 4.42}, "Sn": {"Vzz_1e21_V_per_m2": -4.2, "asymmetry": 0.04}, "As1": {"Vzz_1e21_V_per_m2": 3.42, "asymmetry": 0.19, "Vzz_axis": "at 66° to its shortest bond (to Zn)", "isotope": "75As", "quadrupole_coupling_size_MHz": 25.7, "highest_NQR_line_MHz": 12.9}, "As2": {"Vzz_1e21_V_per_m2": -17.8, "asymmetry": 0.48, "Vzz_axis": "at 38° to its shortest bond (to Zn)", "isotope": "75As", "quadrupole_coupling_size_MHz": 134, "highest_NQR_line_MHz": 69.5}, "As3": {"Vzz_1e21_V_per_m2": 11.0, "asymmetry": 0.23, "Vzz_axis": "towards a neighbouring Sn", "isotope": "75As", "quadrupole_coupling_size_MHz": 82.6, "highest_NQR_line_MHz": 41.6}, "As4": {"Vzz_1e21_V_per_m2": 16.0, "asymmetry": 0.15, "Vzz_axis": "towards a neighbouring Sn", "isotope": "75As", "quadrupole_coupling_size_MHz": 121, "highest_NQR_line_MHz": 60.5}}}, "structure": {"cell": {"a": 16.739, "b": 4.151, "c": 7.167, "beta": 115.3}, "sites": [["Na", "2a", 0, 0, 0], ["Na", "2a", 0.4876, 0, 0.4848], ["Zn", "2a", 0.1421, 0, 0.8003], ["Zn", "2a", 0.288, 0, 0.6081], ["Zn", "2a", 0.6659, 0, 0.3521], ["Sn", "2a", 0.8047, 0, 0.135], ["As", "2a", 0.1172, 0, 0.4482], ["As", "2a", 0.364, 0, 1.0008], ["As", "2a", 0.6304, 0, 0.9706], ["As", "2a", 0.8552, 0, 0.5343]], "relaxed_in": "r²SCAN", "starting_structure": "a calculated one, made by putting other elements into a structure from the Materials Project or the Crystallography Open Database and relaxing it with the learned potential PET-OMat"}, "ground_state": {"method": "r²SCAN", "program": "dft", "energy_above_hull_meV_per_atom": 19, "magnetic_order": "none"}, "notes_on_the_results": {"notes": ["By Löwdin's projections, As2's p orbital along the axis of Vzz holds 1.64 electrons, and the two across it 1.22 each on average; As3's p orbital along the axis of Vzz holds 1.27 electrons, and the two across it 1.57 each on average; As4's p orbital along the axis of Vzz holds 1.18 electrons, and the two across it 1.59 each on average. These counts move charge from anions to cations, so they compare only between sites with like neighbours, and to about 0.03 electron. In our tests such counts followed large changes of a gradient, but not always those of about 10%.", "At Na1, Na2, Zn1, Zn2, Zn3 and Sn, a coarser mesh of k-points may change the gradient by up to a quarter, or by 0.04 × 10²¹ V/m² where it is small.", "Where the asymmetry is near 1, Vzz's sign and axis say little.", "The remaining notes are on the crystal's structure and ground state.", "The ground state's bands, in r²SCAN, touch or overlap only slightly, and that functional can close a real gap."]}, "run_times": {"this_property": ["r²SCAN single point with electric field gradients, 2 runs (10 atoms): 32 s (972 k-points) and 83 s (1,800 k-points) on 16 vCPUs (Intel Xeon).", "r²SCAN single point (10 atoms, 384 k-points): 34 s on 16 vCPUs (Intel Xeon).", "Together these used 40 vCPU-minutes."]}}